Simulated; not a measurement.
{"formula": "MgZnSeS", "space_group": "R3m", "property": "point defect", "of": {"defect": "Se vacancy"}, "method": {"name": "HSE06 supercell at one k-point, with the atoms held where r²SCAN left them after a search in PBEsol, and corrected for its size", "program": "VASP 6.6.1, with our DFT code for the band gap and the permittivities, and pydefect 0.10.1 for the correction", "known_error": "Seven anion vacancies' levels were 0.5 eV from measured ones on average."}, "notes": ["Charges from +2 to −4 were calculated, in a supercell of 48 atoms whose images lie 10.6 Å apart. There, at one mean-value k-point, away from Γ, VASP relaxed 19 defect structures with PBEsol, and then, with r²SCAN, the best at each charge that the defect held. A relaxation stops, often at its first step in the second functional, once it is predicted to gain under 4 meV more in the first or 8 meV in the second, and that gain is counted. One that runs out of steps may have up to 50 meV left. The size correction (after Kumagai and Oba) uses a static permittivity of 7.6 to 7.9 by axis.", "The remaining notes are on the crystal's structure and ground state.", "The gap in r²SCAN is typically 20 to 30% too narrow, by our tests."], "caution": "Some of these results are doubtful; see the notes after them.", "values": {"host_band_gap_eV": 3.02, "stable_charges": [2, 0, -1, -2], "transition_levels": [{"charges": "+2/0", "above_valence_band_eV": 1.76, "below_conduction_band_eV": 1.26}, {"charges": "0/-1", "above_valence_band_eV": 2.86, "below_conduction_band_eV": 0.16}, {"charges": "-1/-2", "above_valence_band_eV": 2.93, "below_conduction_band_eV": 0.1}]}, "structure": {"cell": {"a": 4.011, "c": 19.619}, "sites": [["Mg", "3a", 0, 0, 0], ["Zn", "3a", 0, 0, 0.4923], ["Se", "3a", 0, 0, 0.8683], ["S", "3a", 0, 0, 0.3731]], "relaxed_in": "r²SCAN", "starting_structure": "a calculated one from the Alexandria database"}, "ground_state": {"method": "r²SCAN", "program": "our DFT code", "energy_above_hull_meV_per_atom": 26, "magnetic_order": "none"}, "notes_on_the_results": {"notes": ["VASP then ran HSE06 on five of the defect's structures and on the perfect cell, with the atoms held. Those are the states that were stable in r²SCAN or might become so, and the hybrid hasn't tested any other charge. The valence-band top is the perfect cell's highest level, moved by r²SCAN's step from its k-point to the true top, and the gap of 3.0 eV is HSE06's by our DFT code.", "As the Fermi level rises through the gap, the defect's charge goes from +2 to 0, then −1, then −2. (+2/0) lies 1.76 eV above the valence-band top and 1.26 eV below the conduction-band bottom. It takes more than one electron at once (negative U), and there the charge +1 lies 0.34 eV higher. (0/−1) lies 2.86 eV above the valence-band top and 0.16 eV below the conduction-band bottom. (−1/−2) lies 2.93 eV above the valence-band top and 0.10 eV below the conduction-band bottom.", "Counting from the valence-band top, the study from r²SCAN's energies, in the same gap, has (+2/0) at 1.70 eV; (0/−1) at 2.76 eV; (−1/−2) at 2.84 eV.", "At a charge of +2, its 3 nearest Zn (at first 2.46 Å away) move about 0.6 Å outwards, and its nearest Mg (at first 2.58 Å away) moves about 0.7 Å outwards. At a charge of 0, its 3 nearest Zn (at first 2.46 Å away) move by up to 0.5 Å outwards and 0.7 Å inwards, and its nearest Mg (at first 2.58 Å away) moves about 0.25 Å inwards. At a charge of −1, with one unpaired electron and 52% of the atoms' spin on two Zn, its 3 nearest Zn (at first 2.46 Å away) move by 0.4 to 0.8 Å inwards, and its nearest Mg (at first 2.58 Å away) moves about 0.35 Å inwards. At a charge of −2, its 3 nearest Zn (at first 2.46 Å away) move by 0.4 to 0.7 Å inwards, and its nearest Mg (at first 2.58 Å away) moves about 0.4 Å inwards.", "That near the conduction-band bottom, and at so high a charge, (−1/−2) may not lie in the gap at all, given the error of the correction for the cell's size.", "The charge −1 is stable by only 0.04 eV, which is within this method's error, so it may not be stable at all. HSE06 often makes so wide a gap too narrow, by a few tenths of an eV or, in the widest, by over 2 eV, so levels may lie further from one edge or both than is given, and one just inside the true gap may be missed."]}, "run_times": {"this_property": ["Our DFT code, r²SCAN single point (4 atoms, 108 k-points): 4 s on 4 vCPUs (AMD EPYC).", "Our DFT code, HSE06 single point (4 atoms, 108 k-points): 11 s on 16 vCPUs (AMD EPYC).", "Our DFT code, r²SCAN single point with band energies (4 atoms, 196 k-points, bands at 4 k-points): 5 s on 4 vCPUs (AMD EPYC).", "Our DFT code, r²SCAN DFPT Γ-point phonons, permittivity and Born charges with their ground state (4 atoms, 196 k-points, further k-points of its own for the field's response): 27 s on 4 vCPUs (AMD EPYC).", "pydefect, finite-size charge corrections, 26 runs: 1 to 4 s each on 4 vCPUs, summing to 63 s.", "Its runs, timed or not, include those on the perfect crystal, and the semilocal search for the defect's structures."]}}